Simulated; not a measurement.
{"formula": "Zr5Ge3", "space_group": "P6_3/mcm", "property": "relaxed structure and ground state", "method": {"name": "MS2", "program": "VASP 6.6.1", "in_general": "The crystal is relaxed with density functional theory in VASP, a plane-wave PAW code, using MS2, a meta-GGA functional, with spin. DFT starts from a learned potential's guess (PET-MAD or PET-OMat) where that lies near the starting structure, and from the starting structure too where the guess goes far. A few collinear magnetic orders are tried wherever a moment survives, and the relaxation keeps the starting symmetry unless such an order lowers it. All this is at 0 K, for perfectly ordered crystals, without zero-point energy, spin–orbit coupling, a Hubbard U or long-range dispersion forces. VASP gives the energies, forces and stresses, and our own optimiser moves the atoms and the cell, with the stress corrected for the finite cutoff. In our tests, runs on one structure settled in states up to 0.17 eV per atom apart, and volumes were up to 8% too small."}, "structure": {"cell": {"a": 8.037, "c": 5.582}, "sites": [["Zr", "4d", "1/3", "2/3", 0], ["Zr", "6g", 0.2529, 0, 0.25], ["Ge", "6g", 0.6104, 0, 0.25]], "relaxed_in": "MS2", "starting_structure": "a calculated one from the Materials Project", "before_relaxation": {"space_group": "P6_3/mcm", "cell": {"a": 8.077, "c": 5.62}, "sites": [["Zr", "4d", "1/3", "2/3", 0], ["Zr", "6g", 0.2541, 0, 0.25], ["Ge", "6g", 0.6119, 0, 0.25]]}}, "values": {"volume_Å3_per_atom": 19.51, "density_g_per_cm3": 7.17, "formation_energy_eV_per_atom": -0.9, "band_gap_eV": 0.0, "magnetic_order": "none"}, "notes_on_the_results": {"notes": ["Relaxed Zr₅Ge₃: space group P6_3/mcm, 16 atoms in the primitive cell, 19.51 Å³ per atom, 7.17 g/cm³", "Neighbours: Zr1 has 8 Zr (2 at 2.79 and 6 at 3.36 Å) and 6 Ge at 2.85 Å. Zr2 has 5 Ge (2 at 2.75, 1 at 2.87 and 2 at 3.00 Å) and 10 Zr (4 at 3.36, 4 at 3.45 and 2 at 3.52 Å). Ge has 9 Zr at 2.75 to 3.00 Å. The shortest Ge–Ge distance is 3.31 Å.", "Formation energy: −0.900 eV per atom, from hcp Zr (space group P6_3/mmc) and Ge (space group Fd-3m).", "Magnetism: no moments. No lower state came from starting with parallel spins.", "Band gap (MS2): none, so it is a metal. The density of states at the Fermi level, averaged over about 0.1 eV, is 0.43 per eV per atom."]}, "run_times": {"this_calculation": ["VASP, MS2 single point, 2 runs (16 atoms, light settings): 8.0 min (96 k-points) and 14 min (36 k-points, spin-polarised) on 4 vCPUs.", "VASP, MS2 single point, 2 runs (16 atoms): 4.9 min (175 k-points) and 8.8 min (96 k-points, spin-polarised, light settings) on 16 vCPUs (AMD EPYC).", "The learned potential PET-OMat, finite-difference Hessian to precondition DFT's relaxation, 2 runs (16 atoms): 7 to 10 s each on 4 vCPUs.", "VASP, MS2 relaxation, 2 runs (16 atoms): 15 min (96 k-points, 4 steps) and 16 min (175 k-points, 3 steps) on 16 vCPUs (AMD EPYC).", "VASP, MS2 single point with band energies (16 atoms, 175 k-points, bands at 68 k-points): 22 min on 16 vCPUs (AMD EPYC).", "Together these used 19 vCPU-hours."]}}